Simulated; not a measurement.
{"series": "the band offsets of SiO₂ on relaxed Si₀.₅Ge₀.₅(001) and of stacks of the same bonding, by the channel's share of Ge", "what_changes": "the channel's share of Ge", "about": "These values are gathered from the members' own records, and the series may have further members that aren't given here. A pair of members is compared in the methods that have both. The methods disagree on it if two put it in opposite orders, each by more than any stated margin, and it's otherwise too close to tell if one is within that margin. Signs are counted likewise. A percentage is null where the mean size is within the margin. Agreement between methods doesn't show that they're right.", "quantities": [{"quantity": "the barrier for holes at interface 1, in eV", "methods_and_checks": ["Plane-wave PAW DFT, with waves that fade out about a cutoff of 510 eV and end at 561, the one k-point (¼, ¼, ¼) and 0.01 eV of Gaussian smearing. The meta-GGA r²SCAN and the screened hybrid HSE06 each relaxed all the atoms, at a fixed lattice. A layer's band edges are calculated apart, in the same functional on a k-mesh, and lined up by the potential at its inner atoms. They are the bulk material's, and lack a thin layer's confinement, though a monolayer's are those of the lone sheet. A crystal's have r²SCAN's shift from spin–orbit coupling, which nothing else has, and a glass's lie in the tails of its bands. Against 36 measured valence offsets at insulators, HSE06 was 0.73 eV off on average (36% of their size), mostly too low. That missed our marks, but beat predicting no change between like cases. Against 21 measured barriers for electrons, counted from either edge of the channel, HSE06 was 0.62 eV off on average (19% of their size). That missed our marks, but beat predicting no change between like cases. Laboratories differ by over 1 eV on several of these pairs, and many samples have an interlayer that these stacks lack."], "members": [{"member": "25% (from Si₀.₇₅Ge₀.₂₅ into amorphous SiO₂)", "HSE06": 4.16, "HISS": 4.7, "TASK": 3.94, "r²SCAN": 3.56}, {"member": "50% (from Si₀.₅Ge₀.₅ into amorphous SiO₂)", "HSE06": 4.28, "HISS": 4.83, "TASK": 4.03, "r²SCAN": 3.65}, {"member": "75% (from Si₀.₂₅Ge₀.₇₅ into amorphous SiO₂)", "HSE06": 4.35, "HISS": 4.92, "TASK": 4.1, "r²SCAN": 3.72}], "agreement": {"margin": 0.05, "HISS against HSE06": {"on_each_member's_sign": {"agree": 3, "disagree": 0}, "on_each_pair's_order": {"agree": 3, "disagree": 0}, "mean_difference": 0.553, "mean_absolute_difference_as_percent_of_the_mean_size": 13.0, "mean_absolute_difference_in_changes_between_members_as_percent_of_their_mean_size": 15.8}, "TASK against HSE06": {"on_each_member's_sign": {"agree": 3, "disagree": 0}, "on_each_pair's_order": {"agree": 3, "disagree": 0}, "mean_difference": -0.24, "mean_absolute_difference_as_percent_of_the_mean_size": 5.6, "mean_absolute_difference_in_changes_between_members_as_percent_of_their_mean_size": 15.8}, "r²SCAN against HSE06": {"on_each_member's_sign": {"agree": 3, "disagree": 0}, "on_each_pair's_order": {"agree": 3, "disagree": 0}, "mean_difference": -0.62, "mean_absolute_difference_as_percent_of_the_mean_size": 14.5, "mean_absolute_difference_in_changes_between_members_as_percent_of_their_mean_size": 15.8}}}, {"quantity": "the barrier for electrons at interface 1, in eV", "methods_and_checks": ["Plane-wave PAW DFT, with waves that fade out about a cutoff of 510 eV and end at 561, the one k-point (¼, ¼, ¼) and 0.01 eV of Gaussian smearing. The meta-GGA r²SCAN and the screened hybrid HSE06 each relaxed all the atoms, at a fixed lattice. A layer's band edges are calculated apart, in the same functional on a k-mesh, and lined up by the potential at its inner atoms. They are the bulk material's, and lack a thin layer's confinement, though a monolayer's are those of the lone sheet. A crystal's have r²SCAN's shift from spin–orbit coupling, which nothing else has, and a glass's lie in the tails of its bands. Against 36 measured valence offsets at insulators, HSE06 was 0.73 eV off on average (36% of their size), mostly too low. That missed our marks, but beat predicting no change between like cases. Against 21 measured barriers for electrons, counted from either edge of the channel, HSE06 was 0.62 eV off on average (19% of their size). That missed our marks, but beat predicting no change between like cases. Laboratories differ by over 1 eV on several of these pairs, and many samples have an interlayer that these stacks lack."], "members": [{"member": "25% (from Si₀.₇₅Ge₀.₂₅ into amorphous SiO₂)", "HSE06": 2.31, "HISS": 2.57, "TASK": 3.62, "r²SCAN": 2.13}, {"member": "50% (from Si₀.₅Ge₀.₅ into amorphous SiO₂)", "note": "This stack's HSE06 barrier for electrons from Si₀.₅Ge₀.₅ into amorphous SiO₂, as a mean over its interfaces, is 0.82 eV (27%) under one laboratory's measurement.", "HSE06": 2.27, "HISS": 2.53, "TASK": 3.57, "r²SCAN": 2.11}, {"member": "75% (from Si₀.₂₅Ge₀.₇₅ into amorphous SiO₂)", "note": "This stack's HSE06 barrier for electrons from Si₀.₂₅Ge₀.₇₅ into amorphous SiO₂, as a mean over its interfaces, is 0.81 eV (26%) under one laboratory's measurement.", "HSE06": 2.29, "HISS": 2.51, "TASK": 3.57, "r²SCAN": 2.17}], "agreement": {"margin": 0.05, "HISS against HSE06": {"on_each_member's_sign": {"agree": 3, "disagree": 0}, "on_each_pair's_order": {"agree": 0, "disagree": 0, "too_close_to_tell": 3}, "mean_difference": 0.247, "mean_absolute_difference_as_percent_of_the_mean_size": 10.8, "mean_absolute_difference_in_changes_between_members_as_percent_of_their_mean_size": null}, "TASK against HSE06": {"on_each_member's_sign": {"agree": 3, "disagree": 0}, "on_each_pair's_order": {"agree": 0, "disagree": 0, "too_close_to_tell": 3}, "mean_difference": 1.3, "mean_absolute_difference_as_percent_of_the_mean_size": 56.6, "mean_absolute_difference_in_changes_between_members_as_percent_of_their_mean_size": null}, "r²SCAN against HSE06": {"on_each_member's_sign": {"agree": 3, "disagree": 0}, "on_each_pair's_order": {"agree": 0, "disagree": 0, "too_close_to_tell": 3}, "mean_difference": -0.153, "mean_absolute_difference_as_percent_of_the_mean_size": 6.7, "mean_absolute_difference_in_changes_between_members_as_percent_of_their_mean_size": null}}}, {"quantity": "the barrier for holes at interface 2, in eV", "methods_and_checks": ["Plane-wave PAW DFT, with waves that fade out about a cutoff of 510 eV and end at 561, the one k-point (¼, ¼, ¼) and 0.01 eV of Gaussian smearing. The meta-GGA r²SCAN and the screened hybrid HSE06 each relaxed all the atoms, at a fixed lattice. A layer's band edges are calculated apart, in the same functional on a k-mesh, and lined up by the potential at its inner atoms. They are the bulk material's, and lack a thin layer's confinement, though a monolayer's are those of the lone sheet. A crystal's have r²SCAN's shift from spin–orbit coupling, which nothing else has, and a glass's lie in the tails of its bands. Against 36 measured valence offsets at insulators, HSE06 was 0.73 eV off on average (36% of their size), mostly too low. That missed our marks, but beat predicting no change between like cases. Against 21 measured barriers for electrons, counted from either edge of the channel, HSE06 was 0.62 eV off on average (19% of their size). That missed our marks, but beat predicting no change between like cases. Laboratories differ by over 1 eV on several of these pairs, and many samples have an interlayer that these stacks lack."], "members": [{"member": "25% (from Si₀.₇₅Ge₀.₂₅ into amorphous SiO₂)", "HSE06": 4.04, "HISS": 4.54, "TASK": 3.8, "r²SCAN": 3.42}, {"member": "50% (from Si₀.₅Ge₀.₅ into amorphous SiO₂)", "HSE06": 4.26, "HISS": 4.79, "TASK": 4.02, "r²SCAN": 3.64}, {"member": "75% (from Si₀.₂₅Ge₀.₇₅ into amorphous SiO₂)", "HSE06": 4.38, "HISS": 4.92, "TASK": 4.14, "r²SCAN": 3.74}], "agreement": {"margin": 0.05, "HISS against HSE06": {"on_each_member's_sign": {"agree": 3, "disagree": 0}, "on_each_pair's_order": {"agree": 3, "disagree": 0}, "mean_difference": 0.523, "mean_absolute_difference_as_percent_of_the_mean_size": 12.4, "mean_absolute_difference_in_changes_between_members_as_percent_of_their_mean_size": 11.8}, "TASK against HSE06": {"on_each_member's_sign": {"agree": 3, "disagree": 0}, "on_each_pair's_order": {"agree": 3, "disagree": 0}, "mean_difference": -0.24, "mean_absolute_difference_as_percent_of_the_mean_size": 5.7, "mean_absolute_difference_in_changes_between_members_as_percent_of_their_mean_size": 0.0}, "r²SCAN against HSE06": {"on_each_member's_sign": {"agree": 3, "disagree": 0}, "on_each_pair's_order": {"agree": 3, "disagree": 0}, "mean_difference": -0.627, "mean_absolute_difference_as_percent_of_the_mean_size": 14.8, "mean_absolute_difference_in_changes_between_members_as_percent_of_their_mean_size": 5.9}}}, {"quantity": "the barrier for electrons at interface 2, in eV", "methods_and_checks": ["Plane-wave PAW DFT, with waves that fade out about a cutoff of 510 eV and end at 561, the one k-point (¼, ¼, ¼) and 0.01 eV of Gaussian smearing. The meta-GGA r²SCAN and the screened hybrid HSE06 each relaxed all the atoms, at a fixed lattice. A layer's band edges are calculated apart, in the same functional on a k-mesh, and lined up by the potential at its inner atoms. They are the bulk material's, and lack a thin layer's confinement, though a monolayer's are those of the lone sheet. A crystal's have r²SCAN's shift from spin–orbit coupling, which nothing else has, and a glass's lie in the tails of its bands. Against 36 measured valence offsets at insulators, HSE06 was 0.73 eV off on average (36% of their size), mostly too low. That missed our marks, but beat predicting no change between like cases. Against 21 measured barriers for electrons, counted from either edge of the channel, HSE06 was 0.62 eV off on average (19% of their size). That missed our marks, but beat predicting no change between like cases. Laboratories differ by over 1 eV on several of these pairs, and many samples have an interlayer that these stacks lack."], "members": [{"member": "25% (from Si₀.₇₅Ge₀.₂₅ into amorphous SiO₂)", "HSE06": 2.43, "HISS": 2.73, "TASK": 3.76, "r²SCAN": 2.28}, {"member": "50% (from Si₀.₅Ge₀.₅ into amorphous SiO₂)", "note": "This stack's HSE06 barrier for electrons from Si₀.₅Ge₀.₅ into amorphous SiO₂, as a mean over its interfaces, is 0.82 eV (27%) under one laboratory's measurement.", "HSE06": 2.28, "HISS": 2.58, "TASK": 3.58, "r²SCAN": 2.13}, {"member": "75% (from Si₀.₂₅Ge₀.₇₅ into amorphous SiO₂)", "note": "This stack's HSE06 barrier for electrons from Si₀.₂₅Ge₀.₇₅ into amorphous SiO₂, as a mean over its interfaces, is 0.81 eV (26%) under one laboratory's measurement.", "HSE06": 2.26, "HISS": 2.51, "TASK": 3.54, "r²SCAN": 2.14}], "agreement": {"margin": 0.05, "HISS against HSE06": {"on_each_member's_sign": {"agree": 3, "disagree": 0}, "on_each_pair's_order": {"agree": 2, "disagree": 0, "too_close_to_tell": 1}, "mean_difference": 0.283, "mean_absolute_difference_as_percent_of_the_mean_size": 12.2, "mean_absolute_difference_in_changes_between_members_as_percent_of_their_mean_size": 29.4}, "TASK against HSE06": {"on_each_member's_sign": {"agree": 3, "disagree": 0}, "on_each_pair's_order": {"agree": 2, "disagree": 0, "too_close_to_tell": 1}, "mean_difference": 1.3, "mean_absolute_difference_as_percent_of_the_mean_size": 56.1, "mean_absolute_difference_in_changes_between_members_as_percent_of_their_mean_size": 29.4}, "r²SCAN against HSE06": {"on_each_member's_sign": {"agree": 3, "disagree": 0}, "on_each_pair's_order": {"agree": 2, "disagree": 0, "too_close_to_tell": 1}, "mean_difference": -0.14, "mean_absolute_difference_as_percent_of_the_mean_size": 6.0, "mean_absolute_difference_in_changes_between_members_as_percent_of_their_mean_size": 17.6}}}]}